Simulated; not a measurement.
{"material": "amorphous Si₇₁Al₁₅B₁₄ oxide", "family": "silicate glasses and oxynitrides", "design": {"base": "Si", "second": "B", "second_percent": 14, "third": "Al", "third_percent": 15, "fourth": null, "fourth_percent": 0, "nitrogen": 0}, "nominal_atomic_percent": {"Al": 5.25, "B": 4.9, "O": 64.97, "Si": 24.87}, "method": "One cell of this glass, which learned potentials quenched from the melt and DFT then relaxed. One cell's values scatter about the glass's. Springs kept the hot anions from pairing. So fast a quench leaves more disorder than a real glass has, and the composition may really crystallise or unmix. VASP then calculated the cells in r²SCAN+rVV10 at one k-point, without spin. A cell counts as relaxed if no force is over 0.15 eV/Å. A learned potential proposes how the ions follow a strain or a field, and directions in which it slides are pinned. That can leave one cell's modulus a fifth too high. The moduli are Voigt's averages, an upper bound. Neighbours are counted within 1.32 times the cation's usual distance to its three nearest anions, and their means are over the cations. The mean bond length averages each kind of bond's median. The formation energy is from the elements' crystals and molecules, whose runs had their own cutoff and k-meshes, with no correction. The electrons' responses are plain r²SCAN's. The spectrum is of independent electrons on a finer mesh, with the empty bands raised by HSE06's shift. Tauc's line is fitted where α is 30,000 to 200,000 per cm, and no gap is given where it ends well below the cells' lowest transitions. The index is at 633 nm, from ε∞ in a finite field, with that spectrum's dispersion.", "check_against_measurements": {"summary": "Against measurements on dense films and bulk glasses of oxides and oxynitrides, this method's mean error, and its root-mean-square error in a change, were: density 1% low and 5% (45 cases); Young's modulus 18% low and 21% (29 cases); index 1% high and 3% (34 cases); dielectric constant κ 3% low and 37% (76 cases); Tauc gap 13% low and 23% (31 cases, and 1 with no value). Over amorphous materials of all sorts, they were 1% high and 2% for 50 bond lengths, and 1% high and 13% for 53 coordination numbers. No formation energy or thermal conductivity was compared.", "properties": {"density": {"bar": "met", "least_change_taken_as_resolved": "12%"}, "Young's modulus": {"bar": "missed, with an error in a change of 21% (23% among films), against a bar of 11% and 64% for predicting no change", "least_change_taken_as_resolved": "26%"}, "refractive index": {"bar": "missed, with an error in a change of 4.1% among films, against a bar of 3.5% and 19% for predicting no change", "least_change_taken_as_resolved": "7%"}, "dielectric constant κ": {"bar": "missed, with an error in a change of 37% (45% among films), against a bar of 15% and 90% for predicting no change", "least_change_taken_as_resolved": "45%"}, "Tauc gap": {"bar": "missed, with an error in a change of 23%, against a bar of 9% and 39% for predicting no change", "least_change_taken_as_resolved": "26%"}, "mean bond length": {"bar": "missed, with an error in a change of 2.7% among films, against a bar of 2% and 22% for predicting no change", "least_change_taken_as_resolved": "4%"}, "mean coordination number": {"bar": "missed, with an error in a change of 13% (15% among films), against a bar of 10% and 69% for predicting no change", "least_change_taken_as_resolved": "17%"}}}, "atoms_in_the_cell": {"Al": 5, "B": 5, "O": 65, "Si": 25}, "density_g_per_cm3": 2.063, "youngs_modulus_gpa": 45.81, "mean_coordination": 3.857, "mean_bond_length_angstrom": 1.609, "formation_energy_ev_per_atom": -2.899, "bulk_modulus_gpa": 28.126, "shear_modulus_gpa": 18.644, "failures": [], "structure_from_the_learned_potential": {"cubic_cell_side_angstrom": 11.608, "positions_angstrom": {"Al": [[5.414, 1.7, 9.294], [0.973, 11.125, 10.108], [9.158, 1.446, 0.813], [4.673, 5.428, 0.996], [4.647, 7.558, 3.575]], "B": [[2.79, 1.29, 8.426], [3.675, 4.457, 6.606], [6.207, 8.462, 8.554], [5.874, 3.575, 7.083], [7.392, 3.933, 9.052]], "O": [[9.667, 0.517, 6.783], [5.845, 0.675, 7.964], [5.228, 9.038, 0.792], [5.12, 6.575, 11.361], [1.511, 0.622, 8.643], [6.245, 3.318, 8.461], [5.023, 2.063, 1.941], [5.857, 7.43, 7.734], [4.349, 0.398, 3.955], [11.401, 4.926, 5.845], [1.244, 11.534, 0.182], [6.764, 3.864, 6.122], [1.763, 7.24, 8.745], [8.848, 5.431, 5.52], [0.045, 2.213, 7.044], [5.213, 7.313, 5.164], [8.805, 0.161, 11.368], [2.759, 1.57, 7.068], [2.995, 7.232, 3.304], [1.643, 6.656, 6.094], [5.533, 6.84, 2.191], [1.502, 5.142, 3.862], [2.603, 10.157, 4.762], [9.862, 2.049, 8.908], [0.913, 0.248, 5.656], [4.725, 9.439, 3.439], [4.561, 3.427, 6.822], [8.301, 3.387, 3.999], [7.911, 5.05, 8.506], [0.752, 8.887, 6.947], [9.177, 9.277, 10.838], [1.827, 9.696, 9.643], [5.709, 4.137, 0.604], [4.113, 5.699, 6.931], [3.667, 1.606, 9.339], [5.718, 9.72, 8.356], [7.968, 3.3, 10.095], [9.096, 6.756, 10.185], [3.441, 8.239, 6.97], [0.223, 7.89, 10.949], [9.195, 3.055, 6.525], [0.975, 6.591, 1.724], [7.445, 10.69, 6.548], [9.385, 1.349, 2.563], [9.824, 9.564, 6.754], [3.261, 10.649, 1.584], [3.186, 5.104, 1.769], [7.482, 7.702, 0.466], [4.944, 10.556, 6.012], [7.541, 2.374, 1.408], [10.907, 11.053, 9.841], [10.263, 4.514, 9.638], [2.429, 4.184, 6.124], [7.064, 8.24, 9.569], [1.025, 9.224, 1.552], [10.075, 2.619, 11.544], [5.849, 11.242, 1.969], [11.539, 9.719, 4.634], [10.581, 7.444, 5.452], [8.57, 10.819, 8.839], [10.062, 6.317, 7.716], [5.873, 1.783, 10.955], [1.135, 11.387, 2.944], [2.528, 7.795, 11.416], [6.844, 1.3, 3.733]], "Si": [[4.147, 10.55, 4.642], [4.669, 7.203, 6.66], [8.066, 2.113, 3.035], [9.358, 5.708, 9.024], [2.187, 5.998, 2.658], [8.28, 3.927, 5.527], [11.062, 8.905, 5.957], [8.222, 8.02, 10.661], [1.907, 7.777, 7.215], [5.896, 7.57, 0.716], [1.345, 5.216, 5.46], [9.623, 3.106, 10.115], [5.983, 10.86, 7.245], [10.23, 6.024, 6.126], [4.726, 10.104, 1.836], [9.401, 10.775, 10.257], [1.623, 8.173, 10.069], [1.625, 10.736, 1.507], [10.071, 1.971, 7.319], [8.895, 10.782, 7.262], [1.132, 7.837, 0.722], [1.127, 10.783, 4.444], [1.201, 1.118, 6.949], [5.988, 2.594, 0.717], [5.496, 0.896, 2.932]]}}, "structure_relaxed_by_dft": {"cubic_cell_side_angstrom": 11.584, "positions_angstrom": {"Al": [[5.41, 1.695, 9.282], [0.977, 11.107, 10.071], [9.149, 1.446, 0.824], [4.662, 5.415, 0.99], [4.638, 7.545, 3.561]], "B": [[2.797, 1.285, 8.406], [3.652, 4.442, 6.597], [6.187, 8.446, 8.557], [5.854, 3.554, 7.077], [7.382, 3.915, 9.042]], "O": [[9.637, 0.531, 6.763], [5.835, 0.686, 7.938], [5.238, 9.017, 0.788], [5.094, 6.561, 11.323], [1.505, 0.614, 8.612], [6.233, 3.299, 8.455], [5.013, 2.077, 1.951], [5.841, 7.416, 7.731], [4.323, 0.395, 3.949], [11.354, 4.912, 5.822], [1.247, 11.53, 0.166], [6.738, 3.85, 6.113], [1.76, 7.222, 8.724], [8.799, 5.433, 5.51], [0.054, 2.221, 7.017], [5.207, 7.309, 5.149], [8.795, 0.187, 11.326], [2.767, 1.567, 7.046], [2.986, 7.219, 3.286], [1.629, 6.644, 6.073], [5.507, 6.807, 2.177], [1.496, 5.129, 3.85], [2.588, 10.114, 4.741], [9.882, 2.026, 8.911], [0.918, 0.244, 5.643], [4.718, 9.42, 3.424], [4.538, 3.417, 6.826], [8.309, 3.351, 4.017], [7.89, 5.043, 8.502], [0.744, 8.873, 6.92], [9.147, 9.268, 10.831], [1.847, 9.684, 9.618], [5.726, 4.142, 0.613], [4.099, 5.688, 6.901], [3.666, 1.593, 9.33], [5.714, 9.71, 8.353], [7.971, 3.273, 10.074], [9.092, 6.753, 10.159], [3.434, 8.229, 6.953], [0.223, 7.894, 10.92], [9.17, 3.078, 6.565], [0.961, 6.584, 1.713], [7.421, 10.66, 6.519], [9.368, 1.299, 2.569], [9.804, 9.55, 6.737], [3.264, 10.631, 1.561], [3.169, 5.089, 1.748], [7.478, 7.65, 0.482], [4.918, 10.521, 6.006], [7.534, 2.359, 1.423], [10.891, 11.007, 9.805], [10.249, 4.501, 9.608], [2.4, 4.169, 6.122], [7.025, 8.22, 9.59], [1.03, 9.221, 1.549], [10.071, 2.626, 11.548], [5.841, 11.232, 1.964], [11.5, 9.71, 4.603], [10.549, 7.433, 5.419], [8.545, 10.797, 8.812], [10.042, 6.311, 7.692], [5.869, 1.775, 10.943], [1.148, 11.39, 2.931], [2.529, 7.781, 11.396], [6.824, 1.292, 3.748]], "Si": [[4.13, 10.519, 4.633], [4.662, 7.187, 6.646], [8.062, 2.081, 3.052], [9.344, 5.698, 9.002], [2.171, 5.983, 2.642], [8.257, 3.918, 5.534], [11.032, 8.893, 5.927], [8.206, 8.001, 10.654], [1.9, 7.764, 7.192], [5.887, 7.542, 0.706], [1.325, 5.199, 5.446], [9.627, 3.09, 10.107], [5.965, 10.84, 7.228], [10.191, 6.02, 6.101], [4.727, 10.088, 1.824], [9.379, 10.756, 10.228], [1.63, 8.162, 10.044], [1.629, 10.735, 1.494], [10.06, 1.975, 7.316], [8.871, 10.766, 7.235], [1.127, 7.833, 0.719], [1.123, 10.765, 4.424], [1.206, 1.118, 6.934], [5.988, 2.593, 0.725], [5.477, 0.902, 2.937]]}}, "run_times": ["melt and quench on the learned potential PET-MAD-S 1.6 (with VASP's single points, to correct its pressure), 6 runs (97 to 100 atoms): 7,512 to 8,473 s each on 4 vCPUs (AMD EPYC).", "r²SCAN+rVV10 relaxation in VASP, 6 runs (97 to 100 atoms): 261 to 534 s each on 16 vCPUs (AMD EPYC, Intel Xeon).", "r²SCAN response to a field in VASP, 4 runs (100 atoms): 771 to 2,085 s each on 16 vCPUs (AMD EPYC, Intel Xeon).", "r²SCAN+rVV10 force constants in VASP, 4 runs (100 atoms): 481 to 674 s each on 16 vCPUs (AMD EPYC, Intel Xeon).", "r²SCAN+rVV10 elastic constants in VASP, 6 runs (97 to 100 atoms): 608 to 1,495 s each on 16 vCPUs (AMD EPYC, Intel Xeon).", "HSE06 levels in VASP, 4 runs (100 atoms): 131 to 244 s each on 16 vCPUs (AMD EPYC, Intel Xeon).", "r²SCAN optical spectrum in VASP, 4 runs (100 atoms): 560 to 792 s each on 16 vCPUs (AMD EPYC).", "r²SCAN response to a field in VASP (again, by damped steps, as the Born charges had missed their sum rule), 3 runs (100 atoms): 1,001 to 2,677 s each on 16 vCPUs (AMD EPYC, Intel Xeon)."]}